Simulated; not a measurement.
{"formula": "TlMnSe2", "space_group": "R-3m", "property": "plasma frequency and Fermi velocity", "method": {"name": "r²SCAN", "program": "The DFT code and BoltzTraP2 26.3.1", "known_error": "In our tests on 28 metals, its plasma frequencies missed the measured ones by 13% in the median and were mostly too high, most of all in the magnets Fe and FeSn, at 1.7 and 2.6 times the measured."}, "notes": ["BoltzTraP2 interpolated the bands from 264 irreducible k-points. The sums over the Fermi surface are at 300 K, without spin–orbit coupling. The plasma frequency is Drude's, unscreened. All electrons are taken to have one mean free path λ, which isn't calculated. Correlations that make electrons heavier are left out.", "These are the figures of the magnetic order that is given, and can change much with that order.", "The remaining notes are on the crystal's structure and ground state.", "Without a U, r²SCAN can turn an insulating sulfide or selenide with moments into a metal, as r²SCAN did GaV₄S₈ in our tests, though most such metals had no gap in HSE06 either.", "r²SCAN can give a metal moments that are too large, or that the real one lacks, and can choose the wrong order."], "caution": "The crystal's structure or ground state is in some doubt; see the notes after the results.", "structure": {"cell": {"a": 3.856, "c": 22.27}, "sites": [["Tl", "3a", 0, 0, 0], ["Mn", "3b", 0, 0, 0.5], ["Se", "6c", 0, 0, 0.2292]], "relaxed_in": "r²SCAN", "starting_structure": "a calculated one from the Open Quantum Materials Database"}, "values": {"plasma_frequency_eV": 3.37, "rms_fermi_velocity_1e5_m_per_s": 5.75, "resistivity_times_mean_free_path_1e-16_ohm_m2": 26.3, "lowest_plasma_frequency_eV": 3.26, "highest_plasma_frequency_eV": 3.57, "resistivity_times_mean_free_path_along_best_axis_1e-16_ohm_m2": 24.3, "resistivity_times_mean_free_path_along_worst_axis_1e-16_ohm_m2": 27.4, "spin_polarisation_of_current_percent": 84}, "ground_state": {"method": "r²SCAN", "program": "dft", "energy_above_hull_meV_per_atom": 11, "magnetic_order": "ferromagnetic"}, "notes_on_the_results": {"notes": ["The plasma frequency is 3.26 eV in the ab plane and 3.57 along c, with a root mean square of 3.37.", "The resistivity times λ is 27.4 × 10⁻¹⁶ Ω m² in the ab plane and 24.3 along c, with a harmonic mean of 26.3.", "The mean plasma frequency is 3.23 eV for the majority spin and 0.96 eV for the minority spin, which add in squares. In these sums the two spins have 0.29 and 0.02 states per eV and atom, with root-mean-square velocities of 5.70 and 6.41 × 10⁵ m/s. With one relaxation time, the current's spin polarisation is 84%, in favour of the majority spin.", "The remaining notes are on the crystal's structure and ground state.", "The crystal lies 11 meV per atom above another structure of this formula, one from our own calculations in space group Pnma."]}, "run_times": {"this_property": ["r²SCAN single point with band energies, 3 runs (4 atoms, 2,704 k-points, spin-polarised): from 15 s (bands at 264 k-points) to 22 s (bands at 98 k-points) on 16 vCPUs (Intel Xeon), summing to 58 s.", "BoltzTraP2, band interpolation and Boltzmann transport, 2 runs (4 atoms, 4 bands): 6 s (98 irreducible k-points) and 6 s (264 irreducible k-points) on 4 vCPUs (Intel Xeon).", "Together these used 16 vCPU-minutes."]}}